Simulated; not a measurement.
{"formula": "Cs2SnP2Se6", "space_group": "P2_1/c", "property": "relaxed structure and ground state", "method": {"name": "r²SCANh", "program": "dft", "in_general": "The crystal is relaxed with density functional theory in a plane-wave PAW code, using r²SCANh, a hybrid of r²SCAN with a tenth of exact exchange, with spin. DFT starts from a learned potential's guess (PET-MAD or PET-OMat) where that lies near the starting structure, and from the starting structure too where the guess goes far. A few collinear magnetic orders are tried wherever a moment survives, and the relaxation keeps the starting symmetry unless such an order lowers it. All this is at 0 K, for perfectly ordered crystals, without zero-point energy, spin–orbit coupling, a Hubbard U or long-range dispersion forces. Here r²SCAN relaxes each crystal first and searches its magnetic orders. r²SCANh then relaxes it again on a coarser k-mesh, and its energy is corrected to the usual mesh by the change that r²SCAN shows between the two. That leaves an error of about 2 meV per atom in an insulator, and up to 20 in a metal. Where both functionals give a crystal no moments and a gap of over 0.15 eV, and r²SCAN shows that the coarser mesh displaces its structure, that is corrected in the same way."}, "structure": {"cell": {"a": 10.224, "b": 13.021, "c": 11.482, "beta": 94.49}, "sites": [["Cs", "4e", 0.1162, 0.1643, 0.1066], ["Cs", "4e", 0.3417, 0.656, 0.8396], ["Sn", "4e", 0.2843, 0.0248, 0.7259], ["P", "4e", 0.0148, 0.0401, 0.414], ["P", "4e", 0.4662, 0.5774, 0.4642], ["Se", "4e", -0.0035, 0.5793, 0.7784], ["Se", "4e", 0.1557, 0.6437, 0.113], ["Se", "4e", 0.2007, 0.1163, 0.4284], ["Se", "4e", 0.2498, 0.5593, 0.4408], ["Se", "4e", 0.4683, 0.195, 0.9151], ["Se", "4e", 0.4625, 0.0922, 0.2088]], "relaxed_in": "r²SCANh", "starting_structure": "a measured one from the Crystallography Open Database", "before_relaxation": {"space_group": "P2_1/c", "cell": {"a": 10.23, "b": 12.99, "c": 10.95, "beta": 94.53}, "sites": [["Cs", "4e", 0.114, 0.1658, 0.0978], ["Cs", "4e", 0.3426, 0.6563, 0.8407], ["Sn", "4e", 0.2774, 0.0184, 0.7303], ["P", "4e", 0.022, 0.0396, 0.4123], ["P", "4e", 0.4707, 0.5792, 0.4663], ["Se", "4e", 0.0004, 0.5792, 0.7695], ["Se", "4e", 0.1366, 0.6526, 0.1178], ["Se", "4e", 0.2126, 0.1068, 0.4346], ["Se", "4e", 0.2551, 0.5718, 0.4591], ["Se", "4e", 0.4426, 0.1911, 0.9076], ["Se", "4e", 0.4643, 0.094, 0.217]]}}, "values": {"volume_Å3_per_atom": 34.64, "density_g_per_cm3": 4.01, "formation_energy_eV_per_atom": -0.74, "band_gap_eV": 2.87, "least_direct_gap_eV": 2.87, "magnetic_order": "none"}, "measured": ["Measured at 293 K: a = 10.230 Å, b = 12.990 Å, c = 10.950 Å and β = 94.53° (Haynes et al., Journal of the American Chemical Society, 2017; COD 4131436). The relaxed volume is 5.0% larger. In the measured cell, the relaxed fractional coordinates put every atom within 0.28 Å of its measured place. One Cs atom's nearest Sn in the measured crystal lies at 4.40 Å, and in the relaxed one those two lie 4.31 Å apart. Either the calculation or the measurement may be at fault, since published coordinates are often much less sure than the cell."], "notes_on_the_results": {"notes": ["Relaxed Cs₂SnP₂Se₆: space group P2_1/c, 44 atoms in the primitive cell, 34.64 Å³ per atom, 4.01 g/cm³", "Neighbours: Cs1 has 10 Se at 3.66 to 4.42 Å [1 more Se at 4.62 Å]. Cs2 has 9 Se at 3.67 to 4.05 Å [1 more Se at 4.77 Å]. Sn has 4 Se at 2.75 to 3.05 Å [SnSe₄, all to one side, with angles of 75 to 158°; 1 more Se at 3.54 Å]. P1 and P2 have 3 Se at 2.14 to 2.22 Å and 1 P at 2.26 to 2.27 Å. Se1, Se4 and Se6 have 1 P at 2.18 to 2.22 Å, 1 Sn at 2.75 to 3.05 Å (P–Se–Sn 81 to 87°) and 3 Cs at 3.68 to 4.02 Å. Se2 has 1 P at 2.21 Å, 1 Sn at 2.82 Å (P–Se–Sn 86°) and 4 Cs at 3.80 to 4.42 Å. Se3 has 1 P at 2.14 Å and 3 Cs (1 at 3.66, 1 at 3.78 and 1 at 3.99 Å). Se5 has 1 P at 2.14 Å and 3 Cs (1 at 3.67, 1 at 3.82 and 1 at 4.38 Å). The shortest Cs–P distance is 3.93 Å.", "Formation energy: −0.740 eV per atom, from bcc Cs (space group Im-3m), grey Sn (space group Fd-3m), black P (space group Cmce; measured enthalpies usually start from red P or else from white P, which lies higher) and trigonal Se (space group P3_121).", "Magnetism: no moments.", "r²SCAN had relaxed the crystal to 34.68 Å³ per atom.", "Band gap (r²SCANh): 2.87 eV, direct, at Γ. On this structure r²SCAN's gap is 2.33 eV, and direct."]}, "run_times": {"this_calculation": ["The learned potential PET-MAD, first guess at the structure, which DFT may not use (44 atoms): 12 s on 4 vCPUs (AMD EPYC).", "r²SCAN single point, 3 runs (44 atoms): from 24 s to 53 s (both of those: 36 k-points) on 16 vCPUs, summing to 1.8 min.", "r²SCAN single point (44 atoms, 4 k-points): 30 s on 4 vCPUs (AMD EPYC).", "r²SCAN relaxation (44 atoms, 8 k-points, 9 steps): 70 s on 16 vCPUs (AMD EPYC).", "r²SCANh relaxation (44 atoms, 4 k-points, 7 steps): 3.6 min on 32 vCPUs (AMD EPYC).", "r²SCAN single point with band energies, 3 runs (44 atoms, 8 k-points): from 20 s (bands at 5 k-points) to 80 s (bands at 39 k-points) on 16 vCPUs, summing to 2.0 min.", "r²SCANh single point with band energies (44 atoms, 4 k-points, bands at 1 k-point): 87 s on 32 vCPUs (AMD EPYC).", "Together these used 4.1 vCPU-hours."]}}